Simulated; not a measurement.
{"formula": "NiCu2Al4", "space_group": "I4/mmm", "property": "orbital make-up of the electronic states", "method": {"name": "r²SCAN, with Löwdin's projections of the states", "program": "our DFT code", "known_error": "In our tests on 61 crystals, our DFT code and VASP agreed within 0.05 eV on a centre and 1 point on a share nine times in ten, but another choice of orbitals often changes a share by 10 to 60% of itself, and typically moves a centre by 0.1 eV, or by 0.3 for an early metal's d and 0.7 for a metal's p."}, "notes": ["Our DFT code projects the states on free atoms' orbitals, made orthogonal by Löwdin's method, and our own script averages over energy, so counts and shares are approximate.", "A shell's centre is the mean energy of the middle 80% of its filled states, over all its element's atoms, and its marks are the means around their 10% and 90% points. Its count includes its share of the bonds, so a formally empty shell has one too.", "Energies are from the Fermi level, and states are counted down to −12 eV, or −17 for Al 3p. A shell may have gaps between its marks, so its centre is a mean and needn't be a level. Weight in a distant band can pull a mark far out, and the centre too.", "Densities of states are of both spins, and are converged to about 5%, except beside narrow peaks and in dips. Those at the Fermi level are averaged over about 0.1 eV, so beside a steep edge they take in its tail.", "The rest of the states lies in shells that aren't named, such as most elements' outer s, or in no orbital, as between the atoms. Most metals' empty p shells aren't projected on, so their neighbours' counts and shares take in part of that weight."], "structure": {"cell": {"a": 5.747, "c": 5.85}, "sites": [["Ni", "2a", 0, 0, 0], ["Cu", "4c", 0, 0.5, 0], ["Al", "8f", 0.25, 0.25, 0.25]], "relaxed_in": "r²SCAN", "starting_structure": "a calculated one from the Alexandria database"}, "values": {"filled_shells": {"Ni 3d": {"electrons_per_atom": 9.0, "centre_eV": -2.52, "lower_mark_eV": -3.8, "upper_mark_eV": -1.2}, "Cu 3d": {"electrons_per_atom": 9.7, "centre_eV": -4.52, "lower_mark_eV": -5.6, "upper_mark_eV": -3.2}, "Al 3p": {"electrons_per_atom": 2.4, "centre_eV": -4.23, "lower_mark_eV": -8.5, "upper_mark_eV": -0.9}}, "states_at_the_fermi_level_per_eV_per_atom": 0.22, "mean_states_per_eV_per_atom_in_ranges_from_the_fermi_level": {"−1.5 to 0 eV": 0.41, "−0.3 to 0 eV": 0.24, "0 to 0.3 eV": 0.21, "0 to 1.5 eV": 0.24}, "shares_at_the_fermi_level_percent": {"Al 3p": 52, "Ni 3d": 17, "Cu 3d": 7, "the rest": 24}, "states_at_the_fermi_level_per_eV_per_atom_of_its_element": {"Ni 3d": 0.27, "Cu 3d": 0.052, "Al 3p": 0.2}}, "ground_state": {"method": "r²SCAN", "program": "our DFT code", "energy_above_hull_meV_per_atom": 93, "magnetic_order": "none"}, "notes_on_the_results": {"notes": ["Within 1.5 eV of the Fermi level the density of states, per eV and atom and averaged over about 0.1 eV, is highest (0.77) at the lower end of that range. Within 1.5 eV of the Fermi level it is lowest (0.21) at +1.25 eV."]}, "run_times": {"this_property": ["Our DFT code, r²SCAN single point with density of states (7 atoms, 9×9×9 k-mesh, 16×16×16 k-mesh for the density of states): 13 s on 16 vCPUs (Intel Xeon)."]}}